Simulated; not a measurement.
{"step": "NH3* → NH2* + H*", "face": "Ni(111)", "about": "Part of a network of reactions for the thermal atomic layer deposition of Ni on itself. The slab was cut from the crystal at rev-vdW-DF2's lattice (a = 3.497 Å), and is 6.1 Å thick, with its lowest 50% of atoms held. It's a magnet in rev-vdW-DF2, with up to 0.7 μB on an atom, and the learned potentials that proposed its structures take no spin. In rev-vdW-DF2's tests of this slab with Cl, CO and an adatom, a finer k-mesh than the energies' moved an energy of adsorption by up to 0.01 eV (0.8%), a wider cell (where the site was the same) by 0.007 eV (0.4%), and more held layers by 0.01 eV (0.6%), where the percentages are of those energies' mean size. r²SCAN+rVV10 makes the clean slab a stronger magnet than rev-vdW-DF2 does (0.81 μB an atom against 0.65), and can stand apart on it: counted from CH₄ and H₂, it puts a C atom 0.48 eV higher, against at most 0.13 on the pure metals without spin.", "method": "Plane-wave PAW DFT in our DFT code. rev-vdW-DF2 made the structures and vibrations, from starts that learned potentials proposed, and r²SCAN+rVV10, optB88-vdW and RPBE are single points on those structures. optB88-vdW is close kin to rev-vdW-DF2, so their agreement shows little, and RPBE has no dispersion, so it binds large fragments too weakly. A star marks what is adsorbed. Each fragment is alone in its cell on a clean face, where a film that grows is crowded and rough. Energies are electronic, with no zero-point energy unless they say so. The slab is Ni64, with its lowest 32 atoms held, in a cell of 0.85 nm² by 22.5 Å, with a dipole correction. Its k-mesh is 2×2 shifted for structures and 3×3 shifted for energies, which are extrapolated from a Gaussian smearing of 0.2 eV. Each energy had a search for lower electronic states. rev-vdW-DF2's also tested for a magnet, and the other methods have spin only where it found one. Wavenumbers are with the slab held still, so by the reduced mass the stretch of a bond to one of its atoms is too low, by up to about half where that atom is much the lighter. Reactants and products are each at their lowest found, and apart, from runs that aren't among those timed here. Free molecules and solids were relaxed in rev-vdW-DF2 too, in cells and meshes of their own, and each method has one cutoff for them and the slab. Atoms count as bonded within 1.22 times the sum of their covalent radii plus 0.1 Å, and hollows of different stacking aren't told apart.", "search": "The learned potential PET-MAD began 18 scans and 40 guesses with the bonds half made, and refined the lowest, which it also tried at 24 other places. Another learned potential climbed from 32 copies of the lowest tops. DFT tried 1 of the lowest paths, and a lower one may exist. Moves between sites and conformers are taken to be faster than the step. One calculator jumped between all these structures, which is the likely cause of any warning on its trajectory's energy.", "known_errors": ["Against 15 barriers of small molecules on Ru, Rh, Ir and NiAl, derived from measurements (three are those of functionals that match molecular beams, one of them RPBE), the mean absolute error was 0.41 eV (46% of the mean size) in rev-vdW-DF2, 0.50 (55%) in r²SCAN+rVV10, 0.35 (39%) in optB88-vdW and 0.16 (18%) in RPBE. On average rev-vdW-DF2 put the 7 from the gas 0.56 eV (77%) too low, the 5 splittings on the surface 0.29 eV (31%) too low and the 3 recombinations 0.28 eV (22%) too high. In rev-vdW-DF2, 29 differences between them of over 0.2 eV (0.87 on average) were 58% off, and 86% had the right sign. So rev-vdW-DF2 missed our pass mark (0.2 eV and 25%, with differences under 50% off and 85% right in sign). RPBE met it. Trends between faces are barely tested. No measured case had a halogen, a precursor or a large ligand, or was on Mo or a silicide.", "A random 162 steps were searched again on PET-MAD alone, about three times as hard and from another seed. In rev-vdW-DF2 its top was over 0.1 eV lower (about 14% of a typical barrier) in 24, and that much higher in 11. Only 10 of the lower ones were converged saddles that lead to the products, and those were at most 0.5 eV lower.", "As a test of the program alone, VASP made r²SCAN+rVV10 single points on the same structures for 1099 steps of smaller fragments without spin. Its barriers differed from our DFT code's by a mean 0.004 eV (0.6% of their mean size), and by at most 0.03."], "outcome": "The top is a saddle that was converged on DFT's forces, with a negative curvature along its mode. DFT relaxations from its two sides gave the structures before and after it. Those could stop at 0.05 eV/Å, so either may be a shelf and no true minimum.", "top_above_the_reactants_eV": {"rev-vdW-DF2": 1.26, "r²SCAN+rVV10": 1.28, "optB88-vdW": 1.32, "RPBE": 1.45, "range": "0.19 eV, 14% of their mean size (0.06 eV without RPBE)"}, "top_above_the_free_molecule_eV": {"rev-vdW-DF2": 0.28, "r²SCAN+rVV10": 0.23, "optB88-vdW": 0.33, "RPBE": 0.98, "range": "0.75 eV, 165% of their mean size (0.10 eV without RPBE)", "signs": "agree"}, "reaction_energy_eV": {"rev-vdW-DF2": 0.02, "r²SCAN+rVV10": -0.06, "optB88-vdW": 0.07, "RPBE": 0.22, "range": "0.28 eV, of values near zero (0.13 eV without RPBE)", "signs": "differ"}, "rates": {"about": "By transition-state theory, at kT/h over the highest in free energy of the top and the two sides, with no tunnelling, diffusion or count of equivalent paths. Where two fragments meet, a constant is per site, and is to be multiplied by both coverages. The adsorbate's atoms vibrate harmonically on a rigid slab, with imaginary modes and those under 50 cm⁻¹ raised to that, which understates the entropy of what is loosely bound.", "°C": [200, 300, 400], "forward": {"rev-vdW-DF2_zero_point_change_to_the_top_eV": -0.18, "rev-vdW-DF2_prefactor_over_the_top_at_300_°C_per_s": "1.1e+12", "log10_rate_constant_per_s": {"rev-vdW-DF2": [0.5, 2.5, 4.0], "r²SCAN+rVV10": [0.3, 2.4, 3.9], "optB88-vdW": [-0.2, 2.0, 3.5], "RPBE": [-1.5, 0.9, 2.6], "range": [2.0, 1.6, 1.4], "range_without_RPBE": [0.7, 0.5, 0.5]}}, "backward": {"rev-vdW-DF2_zero_point_change_to_the_top_eV": -0.03, "rev-vdW-DF2_prefactor_over_the_top_at_300_°C_per_s": "2.3e+13", "log10_rate_constant_per_s": {"rev-vdW-DF2": [0.4, 2.7, 4.4], "r²SCAN+rVV10": [-0.6, 1.9, 3.7], "optB88-vdW": [0.2, 2.6, 4.3], "RPBE": [0.5, 2.8, 4.5], "range": [1.1, 0.9, 0.8], "range_without_RPBE": [1.0, 0.8, 0.7]}}, "from_the_gas": {"about": "Of an ideal gas that is trapped at every collision, and then either leaves or takes this step, on 15 sites a nm².", "collisions_per_site_and_s_at_10_Pa": [20000.0, 18000.0, 16000.0], "log10_chance_per_collision": {"rev-vdW-DF2": [-5.3, -4.8, -4.5], "r²SCAN+rVV10": [-4.7, -4.4, -4.1], "optB88-vdW": [-5.8, -5.3, -4.8], "RPBE": [-12.7, -10.9, -9.6], "range": [8.0, 6.5, 5.5], "range_without_RPBE": [1.1, 0.9, 0.7]}}}, "in_rev-vdW-DF2": {"apart": {"NH3*": "N to 1 Ni", "H*": "H to 3 Ni", "NH2*": "N to 2 Ni"}, "along_the_path": {"before": {"eV_against_the_top_on_the_structures_mesh": -1.23, "parting_N1–H2_Å": 1.02, "bonded": "N to 1 Ni"}, "top": {"eV_against_the_top_on_the_structures_mesh": 0.0, "parting_N1–H2_Å": 1.5, "bonded": "N to 2 Ni; H to 1 Ni"}, "after": {"eV_against_the_top_on_the_structures_mesh": -1.18, "parting_N1–H2_Å": 2.84, "bonded": "N to 2 Ni; H to 3 Ni"}}, "at_the_top": {"bonds_to_the_slab_Å": {"N1–Ni(s)": [1.98, 2.0], "H2–Ni(s)": [1.51]}, "own_bonds_Å": {"N1–H3": 1.03, "N1–H4": 1.03}, "bader_charge_e": -0.13, "bader_charges_e": {"N1": -0.99, "H2": 0.1, "H3": 0.38, "H4": 0.38}, "work_function_eV": {"clean": 5.33, "with_it": 4.53}, "d_band_centre_of_the_bonded_atoms_when_clean_eV": -1.46, "moment_of_the_cell_μB": {"clean": 41.45, "with_it": 40.9}, "largest_move_of_a_slab_atom_Å": 0.13, "wavenumbers_cm-1": "1076i 133 213 242 437 603 878 904 1491 1783 3303 3393", "structure_Å": "N1 0.00 0.00 1.69; H2 1.49 -0.01 1.61; H3 -0.10 -0.84 2.27; H4 -0.09 0.83 2.29; Ni(s) -1.25 0.04 0.13; Ni(s) 1.22 0.04 0.12"}}, "notes": ["No barrier was sought between the gas and its adsorbed state."], "run_times": ["a search for a fragment's poses with the learned potential PET-MAD (68 atoms): 80 s on 16 vCPUs (AMD EPYC).", "a search for a step's saddles with the learned potential PET-MAD (68 atoms): 702 s on 16 vCPUs (AMD EPYC).", "rev-vdW-DF2 search for a saddle and its ends in our DFT code, with the learned potential PET-MAD choosing the steps (68 atoms): 968 s on 16 vCPUs (Intel Xeon).", "rev-vdW-DF2 relaxation of a slab in our DFT code (64 atoms): 78 s on 16 vCPUs (AMD EPYC).", "rev-vdW-DF2 single point on a slab in our DFT code, with a search for lower electronic states, 3 runs (64 to 68 atoms): 145 to 234 s each on 16 vCPUs (AMD EPYC, Intel Xeon).", "r²SCAN+rVV10 single point on a slab in our DFT code, with a search for lower electronic states, 2 runs (64 to 68 atoms): 439 to 550 s each on 16 vCPUs (AMD EPYC, Intel Xeon).", "optB88-vdW single point on a slab in our DFT code, with a search for lower electronic states, 2 runs (64 to 68 atoms): 158 to 163 s each on 16 vCPUs (AMD EPYC).", "RPBE single point on a slab in our DFT code, with a search for lower electronic states, 2 runs (64 to 68 atoms): 175 to 316 s each on 16 vCPUs (AMD EPYC, Intel Xeon).", "searches for saddles and their ends with a learned potential, and not DFT (68 atoms): 12 s on one shared H100.", "rev-vdW-DF2 force constants of an adsorbate by finite differences in our DFT code (68 atoms): 604 s on 16 vCPUs (AMD EPYC)."]}